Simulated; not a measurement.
{"formula": "ScTi2In", "space_group": "Cmcm", "property": "Bader charges", "method": {"name": "r²SCAN, with Bader's analysis of the density", "program": "our DFT code", "known_error": "In our tests on over 100 crystals, our DFT code's and VASP's mean charges of an element differed by 0.01 e in the median, and by about 0.3 e at most, in perchlorates, where our DFT code's match a calculation with all the electrons."}, "notes": ["A Bader charge is not an oxidation state: in a salt it's usually smaller, and in an alloy it also counts how the atoms share the space.", "Our own script averages the atoms' charges, and gives any maximum of the density on a bond between two like atoms of a non-metal or metalloid to those atoms.", "Electrons between the atoms, as in an electride, count as an atom's unless the density has a maximum there.", "The remaining notes are on the crystal's structure and ground state.", "r²SCAN can give a metal moments that are too large, or that the real one lacks, and can choose the wrong order."], "values": {"mean_charges_e": {"Sc": 1.3, "Ti": 0.3, "In": -1.9}, "mean_basin_volumes_Å3": {"Sc": 12.8, "Ti": 18.0, "In": 32.1}}, "structure": {"cell": {"a": 5.963, "b": 11.061, "c": 4.911}, "sites": [["Sc", "4c", 0, 0.1832, 0.25], ["Ti", "8g", 0.2572, 0.4328, 0.25], ["In", "4c", 0, 0.6649, 0.25]], "relaxed_in": "r²SCAN", "starting_structure": "a calculated one from the Open Quantum Materials Database"}, "ground_state": {"method": "r²SCAN", "program": "our DFT code", "energy_above_hull_meV_per_atom": 33, "magnetic_order": "ferromagnetic"}, "notes_on_the_results": {"notes": ["The remaining notes are on the crystal's structure and ground state.", "The search of magnetic orders also led to another form, with space group P2_1/m and 20.17 Å³ per atom, which is 6 meV per atom lower, and which the energy above the hull doesn't count."]}, "run_times": {"this_property": ["Our DFT code, r²SCAN single point with Bader charges (8 atoms, 600 k-points, spin-polarised): 26 s on 16 vCPUs (AMD EPYC)."]}}